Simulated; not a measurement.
{"formula": "AlTi4N3", "space_group": "P6_3/mmc", "property": "relaxed structure and ground state", "method": {"name": "OFR2", "program": "VASP 6.6.1", "in_general": "The crystal is relaxed with density functional theory in VASP, a plane-wave PAW code, using OFR2, a meta-GGA functional that takes the density's Laplacian in place of the orbitals' kinetic energy, with spin. DFT starts from a learned potential's guess (PET-MAD or PET-OMat) where that lies near the starting structure, and from the starting structure too where the guess goes far. A few collinear magnetic orders are tried wherever a moment survives, and the relaxation keeps the starting symmetry unless such an order lowers it. All this is at 0 K, for perfectly ordered crystals, without zero-point energy, spin–orbit coupling, a Hubbard U or long-range dispersion forces. VASP gives the energies, forces and stresses, and our own optimiser moves the atoms and the cell, with the stress corrected for the finite cutoff. In our tests 14 of 17 magnets with up to four atoms gave a result, for 4 to 38 core-hours each, and most larger ones hadn't after three hours on 16 CPUs. Its stress missed its energy's slope by enough to move the volumes of elemental H, Mn and Fe by 4 to 5%, and its forces on Zr were noisy by up to 0.08 eV/Å. Two elements that it doesn't take here converged in it to energies that seem too low by over 0.1 eV per atom, and a compound could do the same.", "caveats": ["In our tests this functional took one or more elements, which it isn't run on, to energies that seem too low by over 0.1 eV per atom. A compound could do the same."]}, "values": {"volume_Å3_per_atom": 11.13, "density_g_per_cm3": 4.86, "formation_energy_eV_per_atom": -1.641, "band_gap_eV": 0.0, "magnetic_order": "none"}, "structure": {"cell": {"a": 2.969, "c": 23.327}, "sites": [["Al", "2c", "1/3", "2/3", 0.25], ["Ti", "4e", 0, 0, 0.1545], ["Ti", "4f", "1/3", "2/3", 0.0539], ["N", "2a", 0, 0, 0], ["N", "4f", "1/3", "2/3", 0.6054]], "relaxed_in": "OFR2", "starting_structure": "a measured one from the Crystallography Open Database", "before_relaxation": {"space_group": "P6_3/mmc", "cell": {"a": 2.991, "c": 23.396}, "sites": [["Al", "2c", "1/3", "2/3", 0.25], ["Ti", "4e", 0, 0, 0.1547], ["Ti", "4f", "1/3", "2/3", 0.0542], ["N", "2a", 0, 0, 0], ["N", "4f", "1/3", "2/3", 0.605]]}}, "measured": ["Measured at an unlisted temperature: a = 2.991 Å and c = 23.396 Å (Rawn et al., Materials Research Bulletin 35, 1785, 2000; COD 1526338). The relaxed volume is 1.8% smaller. In the measured cell, the relaxed fractional coordinates put every atom within 0.01 Å of its measured place."], "notes_on_the_results": {"notes": ["Relaxed AlTi₄N₃: space group P6_3/mmc, 16 atoms in the primitive cell, 11.13 Å³ per atom, 4.86 g/cm³", "Neighbours: Al has 6 Ti at 2.81 Å and 6 Al at 2.97 Å [anticuboctahedron]. Ti1 has 3 N at 2.06 Å, 3 Al at 2.81 Å and 9 Ti (3 at 2.91 and 6 at 2.97 Å). Ti2 has 6 N (3 at 2.09 and 3 at 2.13 Å) and 12 Ti (3 at 2.91, 6 at 2.97 and 3 at 3.04 Å) [TiN₆ octahedron]. N1 has 6 Ti at 2.13 Å. N2 has 6 Ti (3 at 2.06 and 3 at 2.09 Å).", "Formation energy: −1.641 eV per atom, from fcc Al (space group Fm-3m), hcp Ti (space group P6_3/mmc) and N₂ molecules.", "Magnetism: no moments. No lower state came from starting with parallel spins.", "Band gap (OFR2): none, as the valence and conduction bands overlap, by at least 0.34 eV. The density of states at the Fermi level, averaged over about 0.1 eV, is 0.15 per eV per atom."]}, "run_times": {"this_calculation": ["VASP, OFR2 single point, 3 runs (16 atoms, light settings): from 4.2 min (36 k-points, spin-polarised) to 13 min (242 k-points, spin-polarised) on 4 vCPUs (AMD EPYC), summing to 24 min.", "VASP, OFR2 single point (16 atoms, 338 k-points): 3.6 min on 16 vCPUs (Intel Xeon).", "The learned potential PET-OMat, finite-difference Hessian to precondition DFT's relaxation, 2 runs (16 atoms): 9 to 15 s each on 4 vCPUs.", "VASP, OFR2 relaxation, 2 runs (16 atoms): 10 min (338 k-points, 3 steps) and 14 min (200 k-points, 4 steps) on 16 vCPUs.", "VASP, OFR2 single point with band energies (16 atoms, 338 k-points, bands at 387 k-points): 16 min on 16 vCPUs (Intel Xeon).", "Together these used 13 vCPU-hours."]}}